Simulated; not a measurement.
{"formula": "Cs3UF7", "space_group": "Cm", "property": "refractive index and optical absorption", "method": {"name": "r²SCAN+U by independent particles, moved to HSE06's gap, without excitons, local fields, phonons or spin–orbit coupling", "program": "dft", "known_error": "We have no test on magnets, and in our tests on 54 other crystals with direct gaps over 1.2 eV, it missed the refractive index measured below the gap by 3% on average."}, "notes": ["In a magnet one shift for all transitions is crude, and those within an ion's own shell, which colour many such crystals, are missing. With uranium, spin–orbit coupling could lower the edge by anything from almost nothing to about 1.2 eV, and no value from this spectrum is corrected for that. If p, d or f levels of uranium form a band edge, spin–orbit coupling mixes them, which can brighten a weak or forbidden transition, though not one that parity forbids, and can shrink the spread between polarisations. r²SCAN+U misplaces the f levels of uranium, so the transitions from or to them are unreliable.", "Spin–orbit coupling, which is left out, splits a partly filled f shell, and may change the gap and this spectrum markedly.", "The onsets share the error of HSE06's gap. We have no test on such magnets, and in our tests on four magnetic dioxides of actinides HSE06 missed the measured gap by 0.3 eV on average.", "Coordinates of k are in the reciprocal axes of the conventional cell.", "The remaining notes are on the crystal's structure and ground state.", "The ground state's moments on uranium are the spins alone, without the orbital moments that spin–orbit coupling brings. The real moments on uranium, and their order, may be quite different, or they may vanish.", "In our tests on UO₂, CeO₂ and CeF₃, the gap in r²SCAN+U was about 1 to 3 eV too narrow (against the measured gaps in Chen and Kaltsoyannis, J. Phys. Chem. C 126, 11426, 2022; Lukens et al., Chemical Science, 2023; and Itoh et al., Journal of Luminescence, 2009).", "With spin–orbit coupling a gap in r²SCAN+U is usually too narrow, so it needn't be nearer the real one than the gap without.", "r²SCAN+U can choose the wrong magnetic order, or give one to a crystal that really has none."], "caution": "The crystal's structure or ground state is in some doubt; see the notes after the results.", "structure": {"cell": {"a": 9.85, "b": 9.151, "c": 7.52, "beta": 129.13}, "sites": [["Cs", "2a", 0, 0, 0], ["Cs", "4b", 0.015, 0.2654, 0.5725], ["U", "2a", 0.5519, 0, 0.1186], ["F", "2a", 0.3799, 0, 0.2128], ["F", "2a", 0.7049, 0, 0.9965], ["F", "2a", 0.8253, 0, 0.4851], ["F", "4b", 0.1168, 0.2718, 0.2638], ["F", "4b", 0.3777, 0.1545, 0.8235]], "relaxed_in": "r²SCAN+U (U = 1 eV on uranium)", "starting_structure": "a calculated one from the Alexandria database"}, "values": {"refractive_index_at_long_wavelengths": 1.49, "electronic_permittivity": 2.21, "refractive_index_at_589_nm": 1.5, "refractive_index_at_589_nm_by_polarisation": {"at 19° from a": 1.49, "at 20° from c": 1.5, "along b": 1.5}, "birefringence_at_long_wavelengths": 0.011, "birefringence_at_589_nm": 0.011, "abbe_number": 75, "onset_of_direct_absorption_at_1_per_μm_eV": 6.4, "onset_above_band_gap_eV": 2.71, "onset_of_direct_absorption_at_10_per_μm_eV": 7.33, "direct_absorption_at_589_nm_per_μm": 0, "efficiency_of_an_ideal_solar_cell_0.5_μm_thick_by_direct_absorption_percent": 0.0}, "ground_state": {"method": "r²SCAN+U", "program": "dft", "energy_above_hull_meV_per_atom": 14, "magnetic_order": "ferromagnetic", "kind_of_order_is_decided_in_this_method": false}, "notes_on_the_results": {"notes": ["Every transition is moved up by 1.60 eV, which makes the least direct gap 3.69 eV, as in HSE06. That is also its band gap.", "The transition across r²SCAN+U's least direct gap, at the zone-boundary point k = (0, 0, 0.5), is forbidden or nearly so: its Kane energy 2|p|²/m is under 0.01 eV. No transition at that point up to 3.0 eV higher has a mean Kane energy of 1 eV.", "Direct absorption that is under 1 per μm, but can still matter in a thick piece, begins at the least direct gap of 3.69 eV.", "Some polarisation reaches 1 per μm at 4.75 eV, and each has done so by 6.44 eV. But they don't all reach it at once until 6.81 eV.", "Up to 11 eV, the mean ε₂, smoothed by 0.1 eV, has peaks of 0.37 at 7.3 eV, 0.81 at 9.1 eV and 1.0 at 9.9 eV.", "The remaining notes are on the crystal's structure and ground state.", "The magnetic order is undecided, since the lowest states are too close to rank with confidence."]}, "run_times": {"this_property": ["HSE06 single point with band energies, 2 runs (11 atoms, 3×3×3 k-mesh, bands at 6 k-points, spin-polarised): 3.7 to 5.1 min each on 16 vCPUs (Intel Xeon).", "PBEsol+U single point, 2 runs (11 atoms, 12 k-points, spin-polarised): 15 to 31 s each on 4 vCPUs (Intel Xeon).", "PBEsol+U search for the lowest filling of the orbitals (11 atoms, 12 k-points, spin-polarised, light settings): 56 s on 4 vCPUs (Intel Xeon).", "r²SCAN+U single point with independent-particle optics, 2 runs (11 atoms, 144 k-points, spin-polarised): 52 s (1 k-point for the optics, 32 empty bands) and 18 min (61 empty bands, k·p interpolation between the k-points) on 16 vCPUs (Intel Xeon).", "Together these used 7.5 vCPU-hours."]}}